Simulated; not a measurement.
{"material": "α-FeSi₂ on diamond(001)", "family": "contacts to diamond", "design": {"semiconductor": "diamond", "face": "(001)", "contact": "alpha-FeSi2", "termination": null}, "name": "α-FeSi₂ on diamond(001)", "semiconductor": "diamond", "semiconductor_face": "(001)", "contact": "alpha-FeSi2", "contact_structure": "tetragonal", "contact_space_group": "P4/mmm", "spin": "none, so any magnetic order is left out", "terminating_element": null, "segregated_element": null, "method": "Periodic cells of alternating semiconductor and contact, each with two interfaces and its own orientation of the contact, which takes the strain. The learned potential PET-MAD chose each cell's endings and arrangement. Our DFT code then relaxed all but the semiconductor's middle in r²SCAN (PAW, 480 eV). A barrier joins r²SCAN's Fermi level to the bulk's HSE06 band edges through the electrostatic potential in that middle, with spin–orbit coupling in the valence edge. It and the interface energy are means of the cell's two interfaces. The interface energy is against the bulk semiconductor and the strained contact, whose strain energy is the learned potential's, at the chemical potentials given, which are in the middle of any range that is left free, and against the pure element for any added atoms. That with no reservoir has each cell at the potentials that favour it least, of those that the two crystals allow. A relaxation has settled once its forces are under 0.12 eV/Å and the next step promises under 0.03 eV, or once they are under 0.35 eV/Å and two steps have gained under 0.03 eV.", "check_against_measurements": {"summary": "This method failed its comparison with measurements on such contacts. Against published hole barriers of 38 contacts on bare or terminated diamond, it was 0.62 eV off (root mean square), and 0.31 eV too high on average. The difference between two contacts or terminations was 0.66 eV off, which ties with the 0.67 eV of predicting none. Compounds and interface energies are unchecked. That comparison came before terminated faces were made to keep their order, and a rerun of most of those cases was no better. The calculated gap is 5.30 eV, against a measured 5.47 (as quoted by Baumann and Nemanich, Journal of Applied Physics 83, 2072, 1998). So these values are this method's, and aren't known to be a real contact's.", "properties": {}}, "notes": ["every interface is clean and at 0 K; the search lets the outer 3 to 4 Å of each crystal mix, which for a reactive metal can take up most or all of the contact, as that may be only 11 Å thick", "the search is short and can miss the lowest arrangement, and the barriers have no image lowering or band bending", "the k-mesh is shifted to leave out the zone's centre, so states at a band's very edge aren't sampled; a negative barrier means that the Fermi level lies in the band, and its size is rough", "VASP supplied the band edges' small steps from the k-mesh to the true extrema, and the spin–orbit shift"], "electron_barrier_eV": 4.08, "hole_barrier_eV": 1.22, "hse06_band_gap_eV": 5.3, "interface_energy_J_per_m2": 1.75, "interface_energy_with_no_reservoir_J_per_m2": 1.85, "values_are": "means over the cells", "cells_without_a_result": 0, "barrier_standard_error_eV": 0.48, "barrier_standard_error_is": "from these cells' scatter", "chemical_potentials_against_the_elements_eV": {"C": 0.0, "Fe": -0.32, "Si": -0.16}, "cells": [{"contact_face": "(100)", "contact_strains_percent": [-1.3, -6.2], "area_angstrom2": 25.4, "formula": "C88Fe10Si24", "electron_barrier_eV": 4.55, "hole_barrier_eV": 0.74, "interface_energy_J_per_m2": 1.8, "k_mesh": [6, 6, 1], "largest_force_eV_per_angstrom": 0.093, "relaxation_settled": true, "thickest_mixed_layer_angstrom": 0.0, "contact_atoms": 34, "contact_atoms_over_3.6_angstrom_from_the_semiconductors": 22, "structure_from_the_learned_potential": {"lattice_angstrom": [[5.035, 0.0, 0.0], [0.0, 5.035, 0.0], [-0.005, 1.252, 35.966]], "species": ["Si", "Si", "Si", "Si", "Fe", "Fe", "Si", "Si", "Si", "Si", "C", "C", "C", "C", "C", "C", "C", "C", "C", "C", "C", "C", "C", "C", "C", "C", "C", "C", "C", "C", "C", "C", "C", "C", "C", "C", "C", "C", "C", "C", "C", "C", "C", "C", "C", "C", "C", "C", "C", "C", "C", "C", "C", "C", "C", "C", "C", "C", "C", "C", "C", "C", "C", "C", "C", "C", "C", "C", "C", "C", "C", "C", "C", "C", "C", "C", "C", "C", "C", "C", "C", "C", "C", "C", "C", "C", "C", "C", "C", "C", "C", "C", "C", "C", "C", "C", "C", "C", "Si", "Si", "Si", "Si", "Fe", "Fe", "Si", "Si", "Si", "Si", "Fe", "Fe", "Si", "Si", "Si", "Si", "Fe", "Fe", "Si", "Si", "Si", "Si", "Fe", "Fe"], "cartesian_positions_angstrom": [[1.161, 1.263, -13.43], [1.161, 3.781, -13.43], [3.889, 3.781, -13.432], [3.889, 1.263, -13.432], [2.527, 2.519, -12.057], [2.527, 5.037, -12.057], [3.88, 3.778, -10.686], [1.166, 3.779, -10.686], [3.879, 1.261, -10.686], [1.165, 1.262, -10.689], [3.34, 3.776, -8.846], [1.696, 3.778, -8.841], [1.7, 1.261, -8.849], [3.341, 1.259, -8.845], [3.688, 5.036, -8.023], [3.684, 2.518, -8.022], [1.354, 5.041, -8.021], [1.35, 2.516, -8.02], [5.034, 2.516, -7.207], [0.003, 5.032, -7.207], [2.521, 0.0, -7.034], [2.518, 2.52, -7.031], [0.001, 1.256, -6.28], [-0.002, 3.773, -6.281], [2.518, 3.779, -6.179], [2.515, 1.258, -6.18], [3.789, 1.259, -5.342], [1.245, 1.256, -5.336], [3.788, 3.772, -5.338], [1.245, 3.777, -5.339], [1.246, -0.002, -4.446], [3.788, 2.514, -4.446], [1.247, 2.517, -4.449], [3.79, -0.001, -4.45], [2.518, 2.518, -3.561], [2.518, 0.0, -3.561], [0.0, 2.518, -3.561], [0.0, 0.0, -3.561], [2.518, 3.777, -2.67], [2.518, 1.259, -2.67], [0.0, 3.777, -2.67], [0.0, 1.259, -2.67], [3.777, 1.259, -1.78], [3.777, 3.777, -1.78], [1.259, 1.259, -1.78], [1.259, 3.777, -1.78], [3.777, 2.518, -0.89], [3.777, 5.036, -0.89], [1.259, 2.518, -0.89], [1.259, 5.036, -0.89], [0.0, 0.0, 0.0], [0.0, 2.518, 0.0], [2.518, 0.0, 0.0], [2.518, 2.518, 0.0], [0.0, 1.259, 0.89], [0.0, 3.777, 0.89], [2.518, 1.259, 0.89], [2.518, 3.777, 0.89], [1.259, 3.777, 1.78], [1.259, 1.259, 1.78], [3.777, 3.777, 1.78], [3.777, 1.259, 1.78], [1.259, 0.0, 2.67], [1.259, 2.518, 2.67], [3.777, 0.0, 2.67], [3.777, 2.518, 2.67], [2.518, 2.518, 3.561], [2.518, 0.0, 3.561], [5.036, 2.518, 3.561], [5.036, 0.0, 3.561], [5.035, 3.776, 4.443], [5.032, 1.259, 4.444], [2.52, 1.259, 4.456], [2.515, 3.776, 4.455], [1.243, 1.259, 5.334], [3.79, 3.774, 5.335], [1.243, 3.775, 5.338], [3.791, 1.26, 5.342], [1.244, 2.515, 6.226], [3.788, 5.032, 6.222], [1.239, 5.036, 6.221], [3.792, 2.52, 6.228], [2.518, 2.515, 7.069], [2.513, 5.036, 7.06], [5.032, 0.001, 7.164], [5.036, 2.516, 7.175], [2.516, 1.256, 7.916], [2.514, 3.779, 7.91], [5.025, 3.781, 8.088], [5.04, 1.254, 8.091], [3.674, 3.778, 8.904], [3.686, 1.258, 8.901], [1.354, 1.257, 8.91], [1.345, 3.778, 8.898], [3.339, 2.515, 9.726], [1.695, 2.523, 9.728], [1.692, -0.005, 9.732], [3.335, 0.004, 9.728], [3.868, 2.516, 11.57], [1.157, 2.519, 11.57], [3.867, -0.001, 11.57], [1.156, 0.001, 11.572], [2.514, 1.258, 12.946], [2.514, 3.776, 12.945], [3.878, 2.518, 14.32], [3.878, 0.0, 14.32], [1.152, 2.519, 14.321], [1.152, 0.001, 14.321], [2.517, 3.774, 15.696], [2.517, 1.257, 15.696], [3.884, 2.516, 17.057], [3.884, 5.034, 17.057], [1.149, 2.517, 17.058], [1.149, -0.0, 17.058], [2.519, 3.774, 18.426], [2.519, 1.256, 18.426], [3.886, 2.515, 19.798], [3.886, 5.033, 19.798], [1.15, 2.516, 19.8], [1.15, -0.001, 19.8], [2.52, 3.772, 21.157], [2.52, 1.255, 21.157]]}, "structure_relaxed_in_r2scan": {"lattice_angstrom": [[5.035, 0.0, 0.0], [0.0, 5.035, 0.0], [-0.001, 1.258, 36.017]], "species": ["Si", "Si", "Si", "Si", "Fe", "Fe", "Si", "Si", "Si", "Si", "C", "C", "C", "C", "C", "C", "C", "C", "C", "C", "C", "C", "C", "C", "C", "C", "C", "C", "C", "C", "C", "C", "C", "C", "C", "C", "C", "C", "C", "C", "C", "C", "C", "C", "C", "C", "C", "C", "C", "C", "C", "C", "C", "C", "C", "C", "C", "C", "C", "C", "C", "C", "C", "C", "C", "C", "C", "C", "C", "C", "C", "C", "C", "C", "C", "C", "C", "C", "C", "C", "C", "C", "C", "C", "C", "C", "C", "C", "C", "C", "C", "C", "C", "C", "C", "C", "C", "C", "Si", "Si", "Si", "Si", "Fe", "Fe", "Si", "Si", "Si", "Si", "Fe", "Fe", "Si", "Si", "Si", "Si", "Fe", "Fe", "Si", "Si", "Si", "Si", "Fe", "Fe"], "cartesian_positions_angstrom": [[1.153, 1.259, -13.455], [1.153, 3.777, -13.455], [3.884, 3.777, -13.455], [3.884, 1.259, -13.455], [2.518, 2.518, -12.092], [2.518, 5.036, -12.092], [3.872, 3.777, -10.686], [1.164, 3.777, -10.686], [3.872, 1.259, -10.687], [1.164, 1.259, -10.686], [3.337, 3.776, -8.838], [1.699, 3.776, -8.838], [1.698, 1.259, -8.839], [3.336, 1.258, -8.84], [3.686, 5.036, -8.021], [3.686, 2.516, -8.022], [1.35, 5.036, -8.022], [1.348, 2.518, -8.022], [5.035, 2.521, -7.214], [0.0, 5.036, -7.216], [2.518, -0.001, -7.029], [2.517, 2.518, -7.03], [0.0, 1.26, -6.289], [0.0, 3.779, -6.287], [2.518, 3.776, -6.18], [2.519, 1.259, -6.18], [3.791, 1.26, -5.342], [1.246, 1.26, -5.343], [3.79, 3.778, -5.341], [1.246, 3.778, -5.341], [1.245, 0.002, -4.452], [3.79, 2.518, -4.452], [1.245, 2.519, -4.452], [3.791, 0.002, -4.451], [2.518, 2.518, -3.561], [2.518, 0.0, -3.561], [0.0, 2.518, -3.561], [0.0, 0.0, -3.561], [2.518, 3.777, -2.67], [2.518, 1.259, -2.67], [0.0, 3.777, -2.67], [0.0, 1.259, -2.67], [3.777, 1.259, -1.78], [3.777, 3.777, -1.78], [1.259, 1.259, -1.78], [1.259, 3.777, -1.78], [3.777, 2.518, -0.89], [3.777, 5.036, -0.89], [1.259, 2.518, -0.89], [1.259, 5.036, -0.89], [0.0, 0.0, 0.0], [0.0, 2.518, 0.0], [2.518, 0.0, 0.0], [2.518, 2.518, 0.0], [0.0, 1.259, 0.89], [0.0, 3.777, 0.89], [2.518, 1.259, 0.89], [2.518, 3.777, 0.89], [1.259, 3.777, 1.78], [1.259, 1.259, 1.78], [3.777, 3.777, 1.78], [3.777, 1.259, 1.78], [1.259, 0.0, 2.67], [1.259, 2.518, 2.67], [3.777, 0.0, 2.67], [3.777, 2.518, 2.67], [2.518, 2.518, 3.561], [2.518, 0.0, 3.561], [5.036, 2.518, 3.561], [5.036, 0.0, 3.561], [5.036, 3.776, 4.444], [5.036, 1.259, 4.443], [2.518, 1.259, 4.454], [2.518, 3.777, 4.454], [1.244, 1.259, 5.339], [3.791, 3.776, 5.339], [1.244, 3.776, 5.34], [3.792, 1.259, 5.338], [1.243, 2.517, 6.23], [3.794, 5.036, 6.228], [1.246, 5.036, 6.229], [3.792, 2.518, 6.229], [2.517, 2.518, 7.066], [2.52, 5.034, 7.066], [5.037, -0.0, 7.176], [5.035, 2.519, 7.177], [2.518, 1.258, 7.916], [2.519, 3.777, 7.919], [5.037, 3.777, 8.102], [5.036, 1.259, 8.101], [3.688, 3.777, 8.911], [3.687, 1.259, 8.909], [1.349, 1.258, 8.909], [1.349, 3.776, 8.911], [3.336, 2.517, 9.725], [1.698, 2.516, 9.726], [1.7, 0.0, 9.726], [3.337, 0.0, 9.726], [3.871, 2.518, 11.573], [1.164, 2.518, 11.574], [3.871, -0.0, 11.574], [1.164, -0.0, 11.573], [2.518, 1.259, 12.978], [2.518, 3.776, 12.979], [3.882, 2.517, 14.342], [3.882, -0.0, 14.342], [1.152, 2.517, 14.341], [1.152, -0.0, 14.341], [2.517, 3.776, 15.725], [2.517, 1.258, 15.725], [3.892, 2.517, 17.08], [3.892, 5.035, 17.08], [1.143, 2.517, 17.08], [1.143, -0.0, 17.08], [2.517, 3.776, 18.451], [2.517, 1.258, 18.451], [3.891, 2.517, 19.823], [3.891, 5.035, 19.823], [1.143, 2.517, 19.823], [1.143, -0.001, 19.823], [2.517, 3.776, 21.178], [2.517, 1.258, 21.178]]}}, {"contact_face": "(001)", "contact_strains_percent": [-6.2, -6.2], "area_angstrom2": 25.4, "formula": "C88Fe12Si24", "electron_barrier_eV": 3.6, "hole_barrier_eV": 1.7, "interface_energy_J_per_m2": 1.7, "k_mesh": [6, 6, 1], "largest_force_eV_per_angstrom": 0.259, "relaxation_settled": true, "thickest_mixed_layer_angstrom": 0.0, "contact_atoms": 36, "contact_atoms_over_3.6_angstrom_from_the_semiconductors": 28, "structure_from_the_learned_potential": {"lattice_angstrom": [[5.035, 0.0, 0.0], [0.0, 5.035, 0.0], [-2.531, -1.279, 35.57]], "species": ["Si", "Si", "Si", "Si", "Fe", "Fe", "Fe", "Fe", "Si", "Si", "Si", "Si", "C", "C", "C", "C", "C", "C", "C", "C", "C", "C", "C", "C", "C", "C", "C", "C", "C", "C", "C", "C", "C", "C", "C", "C", "C", "C", "C", "C", "C", "C", "C", "C", "C", "C", "C", "C", "C", "C", "C", "C", "C", "C", "C", "C", "C", "C", "C", "C", "C", "C", "C", "C", "C", "C", "C", "C", "C", "C", "C", "C", "C", "C", "C", "C", "C", "C", "C", "C", "C", "C", "C", "C", "C", "C", "C", "C", "C", "C", "C", "C", "C", "C", "C", "C", "C", "C", "C", "C", "Si", "Si", "Si", "Si", "Fe", "Fe", "Fe", "Fe", "Si", "Si", "Si", "Si", "Si", "Si", "Si", "Si", "Fe", "Fe", "Fe", "Fe", "Si", "Si", "Si", "Si"], "cartesian_positions_angstrom": [[1.269, 1.255, -13.57], [1.269, 3.773, -13.57], [3.782, 1.255, -13.57], [3.782, 3.772, -13.57], [5.043, 2.514, -12.116], [5.043, 5.032, -12.115], [2.524, 2.514, -12.094], [2.524, 5.032, -12.094], [3.782, 3.774, -10.698], [3.782, 1.257, -10.698], [1.267, 1.257, -10.696], [1.268, 3.774, -10.697], [4.192, 3.779, -8.849], [4.195, 1.26, -8.85], [0.841, 3.779, -8.85], [0.841, 1.262, -8.844], [3.866, 2.519, -8.024], [1.166, 2.521, -8.021], [3.869, 5.038, -8.02], [1.167, 5.038, -8.022], [2.518, 2.521, -7.204], [2.518, -0.002, -7.202], [5.033, 2.521, -7.032], [5.036, 5.035, -7.035], [2.518, 1.258, -6.276], [2.52, 3.78, -6.271], [5.038, 1.254, -6.177], [5.035, 3.782, -6.174], [3.767, 1.257, -5.338], [1.269, 3.78, -5.334], [1.271, 1.257, -5.339], [3.768, 3.783, -5.333], [1.268, 2.517, -4.448], [3.762, 5.037, -4.446], [3.766, 2.521, -4.447], [1.274, 0.001, -4.447], [2.518, 2.518, -3.561], [2.518, 0.0, -3.561], [0.0, 2.518, -3.561], [0.0, 0.0, -3.561], [2.518, 3.777, -2.67], [2.518, 1.259, -2.67], [0.0, 3.777, -2.67], [0.0, 1.259, -2.67], [3.777, 1.259, -1.78], [3.777, 3.777, -1.78], [1.259, 1.259, -1.78], [1.259, 3.777, -1.78], [3.777, 2.518, -0.89], [3.777, 5.036, -0.89], [1.259, 2.518, -0.89], [1.259, 5.036, -0.89], [0.0, 0.0, 0.0], [0.0, 2.518, 0.0], [2.518, 0.0, 0.0], [2.518, 2.518, 0.0], [0.0, 1.259, 0.89], [0.0, 3.777, 0.89], [2.518, 1.259, 0.89], [2.518, 3.777, 0.89], [1.259, 3.777, 1.78], [1.259, 1.259, 1.78], [3.777, 3.777, 1.78], [3.777, 1.259, 1.78], [1.259, 0.0, 2.67], [1.259, 2.518, 2.67], [3.777, 0.0, 2.67], [3.777, 2.518, 2.67], [2.518, 2.518, 3.561], [2.518, 0.0, 3.561], [5.036, 2.518, 3.561], [5.036, 0.0, 3.561], [0.0, 1.258, 4.443], [-0.001, 3.777, 4.443], [2.514, 3.778, 4.451], [2.517, 1.257, 4.454], [3.791, 1.259, 5.339], [3.786, 3.778, 5.338], [1.245, 3.774, 5.34], [1.244, 1.258, 5.338], [3.784, 2.519, 6.231], [1.238, 2.515, 6.227], [1.243, -0.001, 6.228], [3.784, 5.036, 6.231], [2.508, 2.518, 7.069], [2.512, -0.0, 7.07], [5.032, 2.521, 7.168], [5.031, 0.003, 7.17], [2.51, 3.778, 7.922], [2.513, 1.258, 7.923], [-0.007, 3.777, 8.093], [5.031, 1.264, 8.091], [3.675, 3.778, 8.912], [1.346, 1.262, 8.912], [3.68, 1.262, 8.913], [1.344, 3.779, 8.913], [3.35, 2.52, 9.737], [3.35, 5.039, 9.735], [1.67, 2.52, 9.737], [1.67, 0.004, 9.737], [3.772, 2.521, 11.581], [3.772, 0.003, 11.581], [1.25, 2.52, 11.582], [1.25, 5.038, 11.582], [5.029, 3.779, 12.979], [5.029, 1.261, 12.979], [2.511, 1.262, 13.002], [2.511, 3.779, 13.003], [3.775, 0.004, 14.454], [3.775, 2.522, 14.454], [1.253, 0.004, 14.454], [1.253, 2.522, 14.454], [1.254, 2.51, 16.775], [1.254, 5.027, 16.775], [3.773, 2.51, 16.774], [3.773, 5.027, 16.774], [5.031, 1.251, 18.222], [5.031, 3.769, 18.222], [2.513, 1.251, 18.222], [2.513, 3.769, 18.222], [1.255, 2.512, 19.67], [1.255, 5.029, 19.67], [3.774, 2.512, 19.67], [3.774, 5.029, 19.67]]}, "structure_relaxed_in_r2scan": {"lattice_angstrom": [[5.035, 0.0, 0.0], [0.0, 5.035, 0.0], [-2.531, -1.261, 35.669]], "species": ["Si", "Si", "Si", "Si", "Fe", "Fe", "Fe", "Fe", "Si", "Si", "Si", "Si", "C", "C", "C", "C", "C", "C", "C", "C", "C", "C", "C", "C", "C", "C", "C", "C", "C", "C", "C", "C", "C", "C", "C", "C", "C", "C", "C", "C", "C", "C", "C", "C", "C", "C", "C", "C", "C", "C", "C", "C", "C", "C", "C", "C", "C", "C", "C", "C", "C", "C", "C", "C", "C", "C", "C", "C", "C", "C", "C", "C", "C", "C", "C", "C", "C", "C", "C", "C", "C", "C", "C", "C", "C", "C", "C", "C", "C", "C", "C", "C", "C", "C", "C", "C", "C", "C", "C", "C", "Si", "Si", "Si", "Si", "Fe", "Fe", "Fe", "Fe", "Si", "Si", "Si", "Si", "Si", "Si", "Si", "Si", "Fe", "Fe", "Fe", "Fe", "Si", "Si", "Si", "Si"], "cartesian_positions_angstrom": [[1.269, 1.263, -13.6], [1.269, 3.781, -13.6], [3.779, 1.263, -13.6], [3.779, 3.781, -13.6], [5.041, 2.522, -12.148], [5.041, 5.04, -12.148], [2.523, 2.522, -12.11], [2.523, 5.04, -12.11], [3.788, 3.781, -10.704], [3.789, 1.263, -10.704], [1.258, 1.263, -10.704], [1.258, 3.781, -10.704], [4.205, 3.78, -8.838], [4.205, 1.261, -8.839], [0.837, 3.781, -8.842], [0.839, 1.264, -8.842], [3.862, 2.52, -8.025], [1.178, 2.523, -8.025], [3.861, 5.038, -8.025], [1.178, 5.04, -8.027], [2.52, 2.516, -7.205], [2.518, 0.001, -7.204], [5.037, 2.517, -7.04], [5.038, 5.037, -7.039], [2.521, 1.26, -6.279], [2.518, 3.774, -6.283], [5.035, 1.261, -6.186], [5.037, 3.775, -6.19], [3.769, 1.261, -5.339], [1.268, 3.776, -5.342], [1.268, 1.26, -5.341], [3.769, 3.776, -5.344], [1.274, 2.518, -4.453], [3.764, 5.035, -4.453], [3.762, 2.519, -4.452], [1.272, -0.0, -4.452], [2.518, 2.518, -3.561], [2.518, 0.0, -3.561], [0.0, 2.518, -3.561], [0.0, 0.0, -3.561], [2.518, 3.777, -2.67], [2.518, 1.259, -2.67], [0.0, 3.777, -2.67], [0.0, 1.259, -2.67], [3.777, 1.259, -1.78], [3.777, 3.777, -1.78], [1.259, 1.259, -1.78], [1.259, 3.777, -1.78], [3.777, 2.518, -0.89], [3.777, 5.036, -0.89], [1.259, 2.518, -0.89], [1.259, 5.036, -0.89], [0.0, 0.0, 0.0], [0.0, 2.518, 0.0], [2.518, 0.0, 0.0], [2.518, 2.518, 0.0], [0.0, 1.259, 0.89], [0.0, 3.777, 0.89], [2.518, 1.259, 0.89], [2.518, 3.777, 0.89], [1.259, 3.777, 1.78], [1.259, 1.259, 1.78], [3.777, 3.777, 1.78], [3.777, 1.259, 1.78], [1.259, 0.0, 2.67], [1.259, 2.518, 2.67], [3.777, 0.0, 2.67], [3.777, 2.518, 2.67], [2.518, 2.518, 3.561], [2.518, 0.0, 3.561], [5.036, 2.518, 3.561], [5.036, 0.0, 3.561], [0.004, 1.26, 4.444], [-0.0, 3.776, 4.444], [2.517, 3.777, 4.457], [2.515, 1.258, 4.458], [3.793, 1.263, 5.336], [3.792, 3.773, 5.339], [1.244, 3.774, 5.34], [1.244, 1.261, 5.345], [3.786, 2.517, 6.233], [1.24, 2.52, 6.236], [1.245, -0.002, 6.228], [3.786, 5.037, 6.222], [2.514, 2.517, 7.071], [2.517, 0.0, 7.064], [5.03, 2.517, 7.18], [5.03, 0.002, 7.167], [2.514, 3.779, 7.92], [2.512, 1.256, 7.922], [0.002, 3.781, 8.098], [5.027, 1.254, 8.1], [3.69, 3.777, 8.908], [1.338, 1.261, 8.912], [3.683, 1.26, 8.915], [1.345, 3.778, 8.916], [3.348, 2.522, 9.727], [3.348, 5.032, 9.726], [1.679, 2.517, 9.73], [1.68, 0.004, 9.728], [3.767, 2.518, 11.593], [3.767, -0.0, 11.593], [1.263, 2.518, 11.594], [1.263, 5.036, 11.592], [5.033, 3.777, 12.998], [5.033, 1.259, 12.998], [2.515, 1.259, 13.036], [2.515, 3.777, 13.036], [3.778, -0.0, 14.487], [3.778, 2.518, 14.487], [1.253, -0.0, 14.487], [1.252, 2.518, 14.487], [1.253, 2.519, 16.823], [1.253, 5.036, 16.823], [3.771, 2.519, 16.823], [3.771, 5.036, 16.823], [5.029, 1.26, 18.275], [5.029, 3.778, 18.275], [2.512, 1.26, 18.275], [2.512, 3.778, 18.275], [1.253, 2.519, 19.727], [1.253, 5.036, 19.727], [3.771, 2.519, 19.727], [3.771, 5.036, 19.727]]}}], "notes_on_the_results": {"notes": ["the search could add or remove atoms at the chemical potentials given, as if from a reservoir, and the interface energy includes what that gained; had the two crystals been their only source, with pure elements left over, the same cells would give 1.85 J/m², or less if those elements reacted in turn"]}, "run_times": ["structure search with the learned potential PET-MAD, 5 runs (117 to 138 atoms): 900 to 1,274 s each on 16 vCPUs (AMD EPYC).", "r²SCAN relaxation in our DFT code, 2 runs (122 to 124 atoms): 201 to 335 s each on 16 vCPUs (AMD EPYC).", "r²SCAN single point in our DFT code (122 atoms): 244 s on 16 vCPUs (AMD EPYC).", "r²SCAN single point in our DFT code (124 atoms): 87 s on 16 vCPUs (AMD EPYC)."]}